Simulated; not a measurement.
{"formula": "(H3O)2ZrF6", "space_group": "C2/c", "property": "electric field gradients and quadrupole couplings", "method": {"name": "r²SCAN+rVV10", "program": "dft", "known_error": "In our tests on 74 crystals, 83 quadrupole couplings of various elements lay typically 10% from the measured ones, and within 25% four times in five, though small ones can be far off."}, "notes": ["The gradients are for atoms at rest. Vzz is the tensor's principal value of largest size. A coupling is the size of eQVzz/h, for the isotope's tabulated quadrupole moment Q (Stone, IAEA, INDC(NDS)-0833, 2021). A site's number counts its element's sites in the structure's order.", "Our tests had no ²H. Where water or a CH₃, NH₃ or NH₄ group turns, a measured coupling is an average, and can be far smaller.", "The remaining notes are on the crystal's structure and ground state.", "The gap in r²SCAN+rVV10 is typically 20 to 30% too narrow, by our tests."], "values": {"sites": {"Zr": {"Vzz_1e21_V_per_m2": -6.43, "asymmetry": 0.06, "isotope": "91Zr", "quadrupole_coupling_size_MHz": 27.4, "highest_NQR_line_MHz": 8.21}, "O": {"Vzz_1e21_V_per_m2": -13.7, "asymmetry": 0.06, "Vzz_axis": "at 72° to the line to its nearest atom, an H", "isotope": "17O", "quadrupole_coupling_size_MHz": 8.45, "highest_NQR_line_MHz": 2.53}, "H1": {"Vzz_1e21_V_per_m2": 2.43, "asymmetry": 0.15, "isotope": "2H", "quadrupole_coupling_size_MHz": 0.168, "highest_NQR_line_MHz": 0.132}, "H2": {"Vzz_1e21_V_per_m2": 2.49, "asymmetry": 0.17, "isotope": "2H", "quadrupole_coupling_size_MHz": 0.172, "highest_NQR_line_MHz": 0.136}, "H3": {"Vzz_1e21_V_per_m2": 2.21, "asymmetry": 0.16, "isotope": "2H", "quadrupole_coupling_size_MHz": 0.152, "highest_NQR_line_MHz": 0.12}, "F1": {"Vzz_1e21_V_per_m2": 5.35, "asymmetry": 0.58}, "F2": {"Vzz_1e21_V_per_m2": -5.94, "asymmetry": 0.6}, "F3": {"Vzz_1e21_V_per_m2": 6.1, "asymmetry": 0.31}}}, "structure": {"cell": {"a": 6.892, "b": 12.484, "c": 6.662, "beta": 109.51}, "sites": [["Zr", "4e", 0, 0.0498, 0.25], ["O", "8f", 0.0688, 0.3227, 0.0011], ["H", "8f", 0.0846, 0.3184, 0.573], ["H", "8f", 0.1164, 0.2693, 0.1207], ["H", "8f", 0.1147, 0.3979, 0.0547], ["F", "8f", 0.0078, 0.0916, 0.5563], ["F", "8f", 0.1883, 0.1906, 0.3042], ["F", "8f", 0.2018, 0.5009, 0.1401]], "relaxed_in": "r²SCAN+rVV10", "starting_structure": "a calculated one from the Materials Project"}, "ground_state": {"method": "r²SCAN+rVV10", "program": "dft", "energy_above_hull_meV_per_atom": 0, "magnetic_order": "none"}, "notes_on_the_results": {"notes": ["Among the atoms of O, Vzz lies along 2 different directions.", "By Löwdin's projections, O's p orbital along the axis of Vzz holds 1.92 electrons, and the two across it 1.53 each on average. These counts move charge from anions to cations, so they compare only between sites with like neighbours, and to about 0.03 electron. In our tests such counts followed large changes of a gradient, but not always those of about 10%."]}, "run_times": {"this_property": ["r²SCAN+rVV10 single point with electric field gradients (30 atoms, 135 k-points): 11 s on 16 vCPUs (AMD EPYC).", "r²SCAN+rVV10 single point (30 atoms, 135 k-points): 12 s on 16 vCPUs (AMD EPYC).", "Together these used 6.1 vCPU-minutes."]}}